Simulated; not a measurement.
{"formula": "KLi3Pa4O12", "space_group": "Im-3", "property": "effective masses", "method": {"name": "r²SCAN without spin–orbit coupling or phonons, as the bare bands' conductivity masses, averaged over each edge's carriers at 300 K", "program": "The DFT code and BoltzTraP2 26.3.1"}, "notes": ["The distance to the next band is the least at one k-point, among the states within 0.1 eV of the edge.", "A density-of-states mass gives the effective density of states at 300 K, and can lie under the conductivity mass where a band isn't parabolic.", "In reality an actinide's 5f bands are much changed by spin–orbit coupling and by correlation, which are left out, so the figures for any edge that is made of them are only a rough guide.", "The remaining notes are on the crystal's structure and ground state.", "Few compounds of Pa have been made, so a missing competing phase is likelier than usual.", "Where empty 5f levels set the gap, that in r²SCAN can be far narrower than a hybrid functional's, and we haven't tested it against measurement.", "With spin–orbit coupling a gap in r²SCAN is usually too narrow, so it needn't be nearer the real one than the gap without."], "caution": "Some of these results are doubtful; see the notes after them.", "structure": {"cell": {"a": 8.201}, "sites": [["K", "2a", 0, 0, 0], ["Li", "6b", 0, 0.5, 0.5], ["Pa", "8c", 0.25, 0.25, 0.25], ["O", "24g", 0, 0.1788, 0.3074]], "relaxed_in": "r²SCAN", "starting_structure": "a calculated one from the Alexandria database"}, "values": {"electron_mass_mₑ": 5.1, "electron_density_of_states_mass_mₑ": 4.4, "effective_density_of_conduction_states_at_300_K_per_cm3": 2.3e+20, "conduction_bottom_at": "H", "distance_to_the_next_conduction_band_eV": 0.16, "hole_mass_mₑ": 3.6, "hole_density_of_states_mass_mₑ": 11, "effective_density_of_valence_states_at_300_K_per_cm3": 8.7e+20, "valence_top_at": "Γ", "distance_to_the_next_valence_band_eV": 0.0}, "ground_state": {"method": "r²SCAN", "program": "dft", "energy_above_hull_meV_per_atom": 74, "magnetic_order": "none"}, "notes_on_the_results": {"notes": ["The valence band comes within 0.02 eV of its top at H too.", "Three bands meet at the valence top, to within 5 meV."], "on_the_method": {"known_error": "We have no test on bands as narrow as its electrons' and holes', whose masses depend strongly on the functional, and whose real carriers often hop as small polarons."}}, "run_times": {"this_property": ["r²SCAN single point with band energies (20 atoms, 32 k-points, bands at 18 k-points): 8 s on 4 vCPUs (AMD EPYC).", "r²SCAN single point with band energies, 4 runs (20 atoms, 32 k-points): from 10 s (bands at 112 k-points) to 44 s (bands at 320 k-points) on 16 vCPUs (Intel Xeon), summing to 2.0 min.", "BoltzTraP2, band interpolation and Boltzmann transport (20 atoms, 13 bands, 323 irreducible k-points): 5 s on 4 vCPUs (AMD EPYC).", "Together these used 34 vCPU-minutes."]}}